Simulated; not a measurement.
{"material": "amorphous SiO₂/largely crystalline HfO₂ with an oxide layer of 75% Lu and 25% Pm", "family": "dipole layers between amorphous silica and largely crystalline hafnia", "design": {"dopant": "Pm", "codopant": "Lu", "share": 75}, "added_cations_1e14_per_cm2": {"Lu": 5.44, "Pm": 1.81}, "method": "Learned potentials made this structure. NEP89 quenched the two films, and PET-MAD relaxed them, and then, with every mass set to 25 u, melted the middle of the stack at 5000 K, held it at 3200 K for 4.5 ps, cooled it to 1400 K in 9 ps and then to 100 K, and relaxed it. r²SCAN in our DFT code at 500 eV (PAW, Γ point, dipole correction) then relaxed it for up to 12 steps, towards 0.12 eV/Å. Atoms tagged 0 stayed where the potentials put them, and those tagged 2 moved as one body. The undoped stacks' and crystalline oxides' values were calculated beforehand in our DFT code, with the same PAW files. A threshold shift is the vacuum step of a blank, which is the same stack with a layer of HfO₂, less this stack's. The learned potential is poor for open 4f shells, so it melted La in place of Pm, and only the DFT relaxation tells the two apart. There Pm is trivalent, with its 4f electrons held in the core, so their levels are left out of the gap.", "check_against_measurements": "This method missed its check: for six elements, differences between mean shifts were 0.32 V off, where 0.25 was allowed and predicting no change gives 0.44. That supports a large change's direction, and not its size. The other quantities are unchecked. No measured shift was compared for Lu. No measured shift was compared for Pm.", "limits": "There is no silicon channel, gate metal or fixed charge, and the layer was put at the interface by hand. The potentials have no explicit long-range electrostatics. PET-MAD's energies favour large dipoles more than r²SCAN's do, so it probably exaggerates differences between layers. The slab's free faces can set its gap. The melt's height is fixed by an assumed volume for each oxide, which the added thickness mostly repeats.", "note": "This is one small glass. Its step scatters from glass to glass by 0.6 to 1.2 V, depending on the layer, so only the mean of many is a prediction. A state's shares are as our DFT code divides it among the atoms, and another division would give other shares.", "caution": "Some of these results are doubtful; see the notes after them.", "zero_of_the_shifts": "The blank only adds HfO₂ to HfO₂, which should shift nothing, yet its vacuum step lies 0.26 ± 0.05 V from that of the stack with no layer, for an unknown cause. So the zero of these shifts is unsure by about that much, and those from the blank were mostly more negative than the measured ones.", "threshold_shift_of_all_cells_V": {"mean": -0.288, "standard_error": 0.068, "cells": 128, "mean_from_the_stack_with_no_layer": -0.024}, "r2SCAN": {"vacuum_step_hafnia_less_silica_eV": -1.553, "slab_gap_eV": 4.534, "highest_filled_state_shares": {"O": 0.89, "Si": 0.02, "Hf": 0.01, "Lu": 0.07, "Pm": 0.0}, "lowest_empty_state_shares": {"O": 0.4, "Si": 0.0, "Hf": 0.59, "Lu": 0.01, "Pm": 0.0}, "threshold_shift_V": 0.136, "largest_force_left_eV_per_angstrom": 0.034, "dopants": {"Lu": {"effective_coordination_number": 5.58, "oxygen_bond_angstrom": 2.215, "share_of_its_oxygens_on_Si": 0.37, "share_of_its_oxygens_on_Hf": 0.7}, "Pm": {"effective_coordination_number": 5.07, "oxygen_bond_angstrom": 2.367, "share_of_its_oxygens_on_Si": 0.64, "share_of_its_oxygens_on_Hf": 0.55}}, "Si_O_Si_bridges": 41, "oxygens_on_one_Si": 14, "O_O_bonds": 0}, "structure_from_the_learned_potentials": {"cell_angstrom": [10.5, 10.5, 29.0], "elements": "O O O O O O Si O O O O O Si Si O O Si O O Si O O Si Si O O O Si O Si Si O O O O O Si O O O Si O O Si Si Si O Si Si Si Si Si O O Si Si O O O O O Si O O Si O O O O O O O Hf O Hf Hf O Hf Hf Hf O Hf O O O O O O O Hf Hf O Hf Hf O O O O Hf O O O Hf O O O O Hf O O O O O Hf O O O Hf Hf Hf O Hf O O O Hf Hf O O O O O O O O O O Hf Hf O O O Hf O Lu O O O O Lu Lu O O Pm O O O O Pm Lu Lu O Lu O", "tags": "11011101000011110100001111110101011001101010001011111001111110011000000121112121222212212121211121221121211211122111211112222122112212222121112211111111111111111111", "positions_angstrom": [[9.202, 4.311, 10.558], [2.618, 10.469, 12.801], [5.738, 10.232, 6.184], [5.467, 7.251, 16.384], [10.412, 6.935, 18.324], [4.124, 8.332, 12.895], [6.43, 6.566, 7.412], [2.353, 6.678, 11.538], [1.25, 0.537, 7.297], [0.655, 1.933, 5.176], [3.642, 8.702, 6.622], [6.142, 5.999, 8.933], [3.087, 9.231, 13.716], [4.804, 6.29, 9.814], [10.073, 1.28, 8.961], [5.62, 4.666, 15.659], [0.728, 7.141, 7.813], [2.281, 2.056, 9.231], [9.621, 7.134, 5.266], [8.644, 1.46, 8.151], [10.139, 5.967, 7.57], [3.02, 0.403, 5.504], [2.714, 5.087, 11.448], [9.737, 1.148, 12.647], [5.914, 6.681, 13.851], [8.787, 2.167, 11.864], [6.72, 8.722, 12.347], [9.759, 5.143, 14.751], [0.461, 9.756, 5.071], [5.143, 6.172, 15.208], [0.999, 1.764, 8.333], [3.812, 5.017, 10.188], [2.16, 6.698, 7.16], [1.03, 7.449, 9.355], [3.988, 9.801, 14.993], [4.944, 6.432, 6.697], [1.363, 0.512, 5.68], [7.862, 2.405, 9.24], [6.286, 0.882, 12.827], [7.773, 0.113, 7.925], [3.447, 0.923, 9.455], [8.379, 9.39, 5.754], [1.849, 8.61, 14.525], [7.14, 9.61, 6.811], [4.124, 10.233, 6.561], [3.674, 7.267, 7.332], [4.52, 1.519, 10.431], [10.28, 2.947, 6.161], [1.014, 7.402, 10.952], [7.256, 10.076, 13.064], [1.647, 10.284, 11.493], [8.098, 3.116, 10.709], [1.228, 4.401, 11.308], [0.056, 8.493, 7.217], [9.87, 8.713, 5.764], [5.541, 7.634, 12.571], [0.511, 0.9, 11.655], [0.92, 8.854, 11.619], [3.49, 4.367, 12.658], [10.215, 6.575, 11.403], [6.724, 3.642, 11.306], [9.252, 5.818, 6.214], [8.962, 2.128, 6.699], [5.365, 6.821, 11.222], [10.208, 4.97, 11.619], [9.746, 4.379, 5.57], [3.961, 7.389, 8.928], [6.796, 8.162, 7.475], [7.65, 5.815, 6.619], [4.055, 0.388, 8.055], [0.745, 3.134, 7.477], [2.549, 10.24, 10.167], [5.262, 6.706, 22.399], [6.889, 1.89, 18.362], [5.283, 0.515, 18.674], [7.086, 3.223, 16.481], [5.261, 2.822, 23.872], [7.05, 8.39, 19.766], [3.512, 4.118, 23.502], [1.946, 0.508, 18.202], [1.762, 2.823, 23.875], [7.013, 9.369, 23.5], [0.012, 0.339, 22.114], [7.012, 2.868, 21.918], [8.766, 4.265, 20.155], [5.264, 8.074, 23.87], [5.262, 0.014, 23.924], [0.018, 1.441, 18.299], [3.51, 2.867, 21.917], [8.848, 5.661, 18.734], [3.512, 9.369, 23.5], [8.938, 9.452, 19.578], [7.01, 4.118, 23.502], [0.018, 2.922, 19.809], [1.701, 4.183, 20.018], [1.778, 1.693, 20.173], [3.512, 0.34, 22.11], [5.291, 7.051, 20.124], [8.76, 6.704, 22.4], [0.015, 8.119, 21.914], [1.785, 6.997, 20.286], [8.727, 1.702, 20.185], [0.012, 9.366, 23.501], [1.718, 9.51, 19.721], [3.513, 5.591, 22.113], [1.595, 1.394, 16.252], [5.636, 1.836, 16.213], [1.761, 6.704, 22.398], [9.308, 9.809, 16.665], [5.257, 4.257, 19.884], [5.303, 9.561, 20.098], [8.762, 8.073, 23.871], [8.761, 0.015, 23.929], [8.596, 0.537, 18.195], [8.507, 1.822, 16.546], [6.875, 9.773, 18.078], [0.013, 2.866, 21.92], [5.296, 0.768, 14.655], [0.093, 8.283, 19.836], [3.475, 3.163, 19.734], [3.61, 1.712, 18.297], [5.263, 1.455, 22.399], [3.513, 8.118, 21.915], [1.762, 5.264, 23.925], [5.261, 5.264, 23.927], [6.989, 3.187, 19.904], [1.762, 1.454, 22.402], [8.763, 2.824, 23.875], [1.48, 9.358, 17.089], [3.421, 4.406, 17.973], [8.758, 5.264, 23.928], [7.01, 5.59, 22.112], [10.337, 4.194, 18.096], [7.015, 8.119, 21.914], [1.761, 8.073, 23.869], [7.014, 0.342, 22.112], [1.763, 0.014, 23.927], [3.53, 8.383, 19.795], [0.011, 4.118, 23.504], [3.349, 7.08, 18.227], [5.262, 1.748, 20.306], [8.766, 6.985, 20.327], [8.764, 1.456, 22.403], [0.01, 5.591, 22.114], [5.203, 5.785, 18.322], [9.364, 6.63, 15.204], [7.329, 7.031, 18.256], [10.26, 1.427, 14.159], [6.939, 9.878, 14.668], [0.506, 10.155, 15.393], [1.695, 5.626, 18.525], [8.652, 4.121, 15.466], [8.828, 10.259, 12.773], [3.094, 3.814, 15.089], [3.81, 9.69, 18.056], [3.521, 6.171, 15.179], [9.755, 4.776, 13.161], [0.718, 4.513, 15.29], [7.828, 8.142, 16.096], [3.192, 8.255, 16.432], [10.379, 2.722, 16.256], [7.189, 4.454, 18.071], [4.992, 2.787, 11.929], [4.238, 2.219, 13.897]]}, "structure_after_r2SCAN": {"cell_angstrom": [10.5, 10.5, 29.0], "elements": "O O O O O O Si O O O O O Si Si O O Si O O Si O O Si Si O O O Si O Si Si O O O O O Si O O O Si O O Si Si Si O Si Si Si Si Si O O Si Si O O O O O Si O O Si O O O O O O O Hf O Hf Hf O Hf Hf Hf O Hf O O O O O O O Hf Hf O Hf Hf O O O O Hf O O O Hf O O O O Hf O O O O O Hf O O O Hf Hf Hf O Hf O O O Hf Hf O O O O O O O O O O Hf Hf O O O Hf O Lu O O O O Lu Lu O O Pm O O O O Pm Lu Lu O Lu O", "tags": "11011101000011110100001111110101011001101010001011111001111110011000000121112121222212212121211121221121211211122111211112222122112212222121112211111111111111111111", "positions_angstrom": [[9.204, 4.288, 10.528], [2.645, 10.398, 12.802], [5.738, 10.232, 6.184], [5.752, 7.173, 16.288], [10.726, 6.828, 18.22], [4.306, 8.347, 12.831], [6.43, 6.566, 7.412], [2.357, 6.654, 11.55], [1.25, 0.537, 7.297], [0.655, 1.933, 5.176], [3.642, 8.702, 6.622], [6.142, 5.999, 8.933], [3.214, 9.155, 13.656], [4.796, 6.268, 9.791], [10.073, 1.281, 8.955], [5.845, 4.577, 15.569], [0.728, 7.141, 7.813], [2.277, 2.021, 9.246], [9.621, 7.134, 5.266], [8.644, 1.46, 8.151], [10.139, 5.967, 7.57], [3.02, 0.403, 5.504], [2.714, 5.064, 11.404], [9.821, 1.128, 12.626], [6.107, 6.621, 13.742], [8.851, 2.146, 11.863], [6.87, 8.66, 12.19], [9.923, 5.103, 14.699], [0.461, 9.756, 5.071], [5.404, 6.095, 15.123], [0.999, 1.764, 8.333], [3.8, 4.998, 10.146], [2.16, 6.698, 7.16], [1.044, 7.444, 9.352], [4.077, 9.765, 14.94], [4.944, 6.432, 6.697], [1.363, 0.512, 5.68], [7.857, 2.384, 9.252], [6.383, 0.789, 12.788], [7.773, 0.113, 7.925], [3.448, 0.892, 9.46], [8.379, 9.39, 5.754], [2.028, 8.439, 14.455], [7.14, 9.61, 6.811], [4.124, 10.233, 6.561], [3.674, 7.267, 7.332], [4.521, 1.475, 10.448], [10.28, 2.947, 6.161], [1.02, 7.379, 10.946], [7.359, 9.981, 12.999], [1.68, 10.235, 11.479], [8.125, 3.082, 10.717], [1.242, 4.384, 11.2], [0.056, 8.493, 7.217], [9.87, 8.713, 5.764], [5.691, 7.591, 12.492], [0.583, 0.888, 11.619], [0.923, 8.826, 11.621], [3.47, 4.325, 12.628], [10.215, 6.552, 11.37], [6.759, 3.602, 11.341], [9.252, 5.818, 6.214], [8.962, 2.128, 6.699], [5.381, 6.739, 11.201], [10.234, 4.946, 11.561], [9.746, 4.379, 5.57], [3.961, 7.389, 8.928], [6.796, 8.162, 7.475], [7.65, 5.815, 6.619], [4.055, 0.388, 8.055], [0.745, 3.134, 7.477], [2.585, 10.182, 10.16], [5.568, 6.605, 22.283], [7.183, 1.784, 18.283], [5.575, 0.413, 18.549], [7.328, 3.111, 16.402], [5.567, 2.721, 23.757], [7.354, 8.282, 19.644], [3.818, 4.017, 23.387], [2.23, 0.429, 18.084], [2.068, 2.722, 23.759], [7.319, 9.268, 23.384], [0.318, 0.238, 21.998], [7.318, 2.768, 21.802], [9.07, 4.17, 20.029], [5.57, 7.973, 23.754], [5.568, -0.086, 23.809], [0.298, 1.327, 18.2], [3.816, 2.766, 21.802], [9.149, 5.569, 18.6], [3.818, 9.268, 23.384], [9.245, 9.345, 19.461], [7.316, 4.017, 23.387], [0.31, 2.813, 19.697], [2.006, 4.064, 19.938], [2.072, 1.579, 20.056], [3.818, 0.24, 21.995], [5.608, 6.946, 19.995], [9.066, 6.604, 22.285], [0.321, 8.018, 21.798], [2.086, 6.895, 20.187], [9.024, 1.605, 20.085], [0.318, 9.265, 23.386], [2.021, 9.404, 19.602], [3.819, 5.49, 21.998], [1.849, 1.321, 16.148], [5.95, 1.637, 16.173], [2.068, 6.604, 22.282], [9.53, 9.716, 16.532], [5.541, 4.151, 19.77], [5.602, 9.458, 19.98], [9.068, 7.972, 23.756], [9.068, -0.086, 23.814], [8.881, 0.433, 18.083], [8.781, 1.753, 16.479], [7.171, 9.658, 17.966], [0.319, 2.765, 21.805], [5.418, 0.695, 14.604], [0.403, 8.183, 19.719], [3.779, 3.05, 19.625], [3.906, 1.607, 18.192], [5.569, 1.354, 22.284], [3.819, 8.017, 21.8], [2.068, 5.163, 23.81], [5.568, 5.164, 23.811], [7.29, 3.095, 19.8], [2.068, 1.354, 22.286], [9.069, 2.723, 23.759], [1.711, 9.284, 16.993], [3.702, 4.299, 17.848], [9.064, 5.163, 23.813], [7.316, 5.49, 21.997], [10.652, 4.089, 17.991], [7.322, 8.018, 21.799], [2.068, 7.972, 23.753], [7.32, 0.242, 21.996], [2.069, -0.087, 23.812], [3.832, 8.291, 19.683], [0.317, 4.018, 23.388], [3.63, 6.976, 18.13], [5.554, 1.64, 20.195], [9.06, 6.871, 20.205], [9.07, 1.355, 22.288], [0.316, 5.49, 21.999], [5.485, 5.674, 18.202], [9.482, 6.57, 15.184], [7.66, 6.956, 18.105], [10.401, 1.397, 14.119], [7.016, 9.693, 14.583], [0.735, 10.068, 15.292], [1.986, 5.5, 18.448], [8.873, 4.041, 15.416], [8.932, 10.231, 12.759], [3.24, 3.884, 14.979], [4.092, 9.583, 17.938], [3.775, 6.118, 15.113], [9.859, 4.739, 13.116], [0.92, 4.502, 15.191], [8.013, 8.109, 16.042], [3.408, 8.146, 16.343], [10.633, 2.643, 16.138], [7.465, 4.36, 17.973], [5.016, 2.752, 11.931], [4.389, 2.22, 13.95]]}, "notes_on_the_results": {"known_limit": "Where our DFT code holds a lanthanide's 4f shell in the core, it uses pslibrary's PAW files with an added f projector. That projector was set by agreement with VASP, so a repeat in VASP isn't wholly independent. "}, "run_times": ["melt and quench of 2 cells with the learned potential PET-MAD, 64 runs (164 atoms): 2,552 to 5,030 s each on 4 vCPUs (AMD EPYC, Intel Xeon).", "r²SCAN relaxation in our DFT code, 128 runs (164 atoms): 147 to 1,136 s each on 16 vCPUs (AMD EPYC, Intel Xeon).", "HSE06 single point in our DFT code, 4 runs (164 atoms): 464 to 1,301 s each on 16 vCPUs (AMD EPYC, Intel Xeon)."]}